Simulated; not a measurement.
{"reaction": "GeMeCl3 → GeCl3 + Me", "what": "Loss of Me from trichloro(methyl)germane as a radical, in the gas", "ligands": {"Me": "methyl"}, "about": "Each species is calculated as one uncharged molecule in vacuum, in its lowest form found, whatever its form in a real solid, liquid or vapour. Molecules are chosen to fill series, and some have never been made.", "series": ["Loss of Me from MMeCl3 as a radical, in the gas", "Loss of X from GeCl3X as a radical, in the gas", "Loss of Me from GeMeZ3 as a radical, in the gas", "Loss of Me from GeMeₙCl₄₋ₙ as a radical, in the gas"], "method": {"program": "The DFT code, in Gaussian basis sets, with all electrons and scalar relativity (X2C).", "structures": "Shapes, conformers and spins were searched with the learned potential OrbMol-v2. The lowest few of each spin were then relaxed in PBE0-D3(BJ), which also gave the harmonic vibrations. That used x2c-TZVPPall on C and H, and the energies' basis on other atoms.", "energies": "Single points on those structures, each with a search for lower electronic states, in x2c-TZVPPall (quadruple zeta from K on) with added diffuse functions, and with no counterpoise correction. Open shells are unrestricted, and so is a singlet where that lowers it. Each species has the spin that is lowest in ωB97M-V, which is the main method. ωB97M(2) is a double hybrid.", "CCSD(T)": "On restricted Hartree–Fock orbitals, in x2c-TZVPPall, plus MP2's change on going to x2c-QZVPPall with added diffuse functions. Hf to Hg instead have cc-pwCVTZ-PP and cc-pwCVQZ-PP, with core potentials. The valence is correlated, with any shells just under it, and the rest is frozen. It isn't extrapolated to a complete basis.", "thermal_terms": "An ideal gas at 1 bar, of rigid rotors with PBE0-D3(BJ)'s unscaled harmonic vibrations. The entropy of modes under about 100 cm⁻¹ is damped by Grimme's formula. Only one conformer counts, so entropies and free energies of floppy molecules are rough. All the methods share these terms, and the spin–orbit shift.", "charges_and_bond_orders": "Intrinsic charges and spin populations come from the DFT code's own form of intrinsic atomic orbitals, and bond orders are Wiberg–Mayer indices in similar orbitals.", "spin_orbit_coupling": "Only degenerate radicals' first-order lowering is counted, from their PBE0 orbitals, or for a free atom from the DFT code's built-in PBE atom."}, "check_against_measurements": "On 36 measured main-group bond enthalpies (nearly all to H, halogens or alkyls, and none of them to Ga or In), ωB97M-V is off by a mean of 10 kJ/mol (3.1%), and passes the marks that were set beforehand. Its changes between like molecules are 18% off, and 40 of the 40 clear ones have the right sign. The other methods' mean errors are PBE0-D3(BJ) 4.7% on 39, r²SCAN-D4 5.4% on 39, ωB97M(2) 3.3%, CCSD(T) 3.3% on 38. Cases that the two ωB97M functionals were probably fitted to don't count for those.", "check_of_the_search": "Of 139 random reactions that were searched again, with 2.5 times the effort and other random starts, 0 of 263 species and 2 of 32 saddles came out over 4 kJ/mol lower. The largest fall in a barrier was 41 kJ/mol (13%). The reaction enthalpies moved by a mean of 0.1 kJ/mol (0.04%). That leaves out 1 whose repeat hadn't ended.", "products_less_reactants": {"enthalpy_at_298_K_kJ_per_mol": {"ωB97M-V": 328.4, "PBE0-D3(BJ)": 319.6, "r²SCAN-D4": 300.6, "ωB97M(2)": 339.4, "CCSD(T)": 336.8}, "agreement": "The 5 values agree on its sign. They span 39 kJ/mol, or 12% of ωB97M-V's.", "its_parts_kJ_per_mol": {"ωB97M-V electronic energy": 343.6, "spin–orbit shift": 0.0, "PBE0-D3(BJ) zero-point energy": -20.0, "heating to 298 K": 4.9}, "PBE0-D3(BJ)_entropy_at_298_K_J_per_mol_K": 163, "ωB97M-V_Gibbs_energy_at_1_bar_kJ_per_mol": {"298 K": 280, "500 K": 247, "700 K": 214}, "D3(BJ)_dispersion's_part_of_PBE0's_value_kJ_per_mol": 8.1}, "the_broken_bond_in_PBE0-D3(BJ)": {"ligand": "Me", "distances_Å": {"Ge–C": 1.919}, "bond_order": 0.9, "relaxed_force_constant_N_per_m": 278, "ligand's_intrinsic_charge_e": -0.16, "ligand's_Bader_charge_e": -0.24, "electronic_energy_to_part_the_unrelaxed_fragments_kJ_per_mol": 361, "their_relaxation_afterwards_kJ_per_mol": {"the rest": -1, "the ligand": -26}}, "ceilings_on_the_rate": {"method": "A rough ceiling, as no path was searched: the equilibrium constant, times the rate at which the two products would rejoin if every collision of hard spheres 5 Å across did so, and at most kT/h. A barrier to rejoining, a change of spin or the need to line up makes the real rate lower, perhaps by powers of ten. It's the forward rate alone, in the high-pressure limit, so a small molecule at a reactor's pressure can be far slower, and a surface far faster. The rates aren't checked against measurements, and an error of 10 kJ/mol changes one 8-fold at 300 °C. The methods share their entropies, whose error can be tenfold too, and isn't in the spread.", "200 °C": {"log10_of_the_rate_per_s": {"ωB97M-V": -17.7, "PBE0-D3(BJ)": -16.7, "r²SCAN-D4": -14.6, "ωB97M(2)": -18.9, "CCSD(T)": -18.6}, "spread_across_methods_in_powers_of_ten": 4.3, "in_ωB97M-V": {"set_by": "the products' parting", "ΔH_kJ_per_mol": 329, "log10_of_the_prefactor_of_exp(−ΔH/RT)_per_s": 18.6}}, "300 °C": {"log10_of_the_rate_per_s": {"ωB97M-V": -11.4, "PBE0-D3(BJ)": -10.6, "r²SCAN-D4": -8.9, "ωB97M(2)": -12.4, "CCSD(T)": -12.2}, "spread_across_methods_in_powers_of_ten": 3.5, "in_ωB97M-V": {"set_by": "the products' parting", "ΔH_kJ_per_mol": 328, "log10_of_the_prefactor_of_exp(−ΔH/RT)_per_s": 18.5}}, "400 °C": {"log10_of_the_rate_per_s": {"ωB97M-V": -7.0, "PBE0-D3(BJ)": -6.3, "r²SCAN-D4": -4.8, "ωB97M(2)": -7.8, "CCSD(T)": -7.6}, "spread_across_methods_in_powers_of_ten": 3.0, "in_ωB97M-V": {"set_by": "the products' parting", "ΔH_kJ_per_mol": 327, "log10_of_the_prefactor_of_exp(−ΔH/RT)_per_s": 18.4}}}, "species": [{"species": "GeMeCl3", "name": "trichloro(methyl)germane", "formula": "CH3Cl3Ge", "spin": "singlet", "starts_relaxed": {"by the learned potential": 16, "by DFT, until clearly higher": 3}, "in_PBE0-D3(BJ)": {"bonds_to_the_centre": [{"ligand": "Me", "count": 1, "distances_Å": {"Ge–C": 1.919}, "bond_order": 0.9, "relaxed_force_constant_N_per_m": 278, "ligand's_intrinsic_charge_e": -0.16}, {"ligand": "Cl", "count": 3, "distances_Å": {"Ge–Cl": 2.133}, "bond_order": 0.88, "relaxed_force_constant_N_per_m": 255, "ligand's_intrinsic_charge_e": -0.3}], "angles_degrees": {"C–Ge–Cl": [111], "Cl–Ge–Cl": [107]}, "centre's_charge_e": {"intrinsic": 1.06, "Bader": 1.87}, "dipole_moment_D": 2.72, "highest_filled_level_eV": -9.16, "orbital_gap_eV": 7.76, "zero_point_energy_kJ_per_mol": 108.0, "entropy_at_298_K_J_per_mol_K": 368, "strongest_harmonic_infrared_bands_[cm⁻¹,km/mol]": [[172, 18], [402, 18], [434, 170], [629, 18], [832, 62]], "atoms_Å": "Ge 0.000 0.000 0.000; C -0.622 1.447 1.095; H -1.286 1.047 1.859; H 0.238 1.928 1.559; H -1.155 2.157 0.466; Cl -1.620 -1.010 -0.951; Cl 1.067 -1.446 1.150; Cl 1.311 0.691 -1.535"}}, {"species": "GeCl3", "name": "germanium trichloride", "formula": "Cl3Ge", "spin": "doublet", "⟨S²⟩_in_ωB97M-V": 0.754, "starts_relaxed": {"by the learned potential": 16, "by DFT, until clearly higher": 3}, "in_PBE0-D3(BJ)": {"bonds_to_the_centre": [{"ligand": "Cl", "count": 3, "distances_Å": {"Ge–Cl": 2.149}, "bond_order": 0.96, "relaxed_force_constant_N_per_m": 230, "ligand's_intrinsic_charge_e": -0.26}], "angles_degrees": {"Cl–Ge–Cl": [109]}, "centre's_charge_e": {"intrinsic": 0.78, "Bader": 1.49}, "centre's_intrinsic_spin_population": 0.59, "dipole_moment_D": 1.15, "highest_filled_level_eV": -7.64, "orbital_gap_eV": 2.95, "zero_point_energy_kJ_per_mol": 9.8, "entropy_at_298_K_J_per_mol_K": 336, "strongest_harmonic_infrared_bands_[cm⁻¹,km/mol]": [[128, 3], [162, 4], [379, 9], [418, 183]], "atoms_Å": "Ge 0.000 0.000 0.000; Cl 1.586 -1.138 -0.899; Cl 0.638 2.044 0.179; Cl -0.378 -0.783 1.965"}}, {"species": "Me", "name": "methyl radical", "formula": "CH3", "smiles": "[CH3]", "spin": "doublet", "⟨S²⟩_in_ωB97M-V": 0.753}], "run_times": ["search over shapes, conformers and spins, with the learned potential OrbMol-v2, 3 runs (4 to 8 atoms): 14 to 20 s each on 4 vCPUs (AMD EPYC).", "PBE0-D3(BJ) relaxations and vibrations, in the DFT code, 3 runs (4 to 8 atoms): 14 to 403 s each on 4 vCPUs (AMD EPYC, Intel Xeon).", "single points in four functionals, with PBE0's charges and bond orders, in the DFT code, 3 runs (4 to 8 atoms): 15 to 77 s each on 4 vCPUs (AMD EPYC).", "CCSD(T) in a triple-zeta basis, and MP2 in a quadruple-zeta one, in the DFT code (8 atoms): 44 s on 16 vCPUs (AMD EPYC).", "CCSD(T) in a triple-zeta basis, and MP2 in a quadruple-zeta one, in the DFT code (4 atoms): 48 s on 8 vCPUs (AMD EPYC).", "CCSD(T) in a triple-zeta basis, and MP2 in a quadruple-zeta one, in the DFT code (4 atoms): 4 s on 4 vCPUs (AMD EPYC).", "PBE0-D3(BJ) single points of the two unrelaxed fragments, in the DFT code (4 atoms): 9 s on 4 vCPUs (AMD EPYC)."]}